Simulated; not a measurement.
{"series": "on amorphous SiO₂ with 4.1 OH per nm²: first M(NtBu)₂(NMe₂)₂ binds at O–H and loses NMe₂ as HNMe₂; and in this step the grafted group loses NMe₂ as HNMe₂ to another O–H", "what_changes": "the central atom M", "about": "These values are gathered from the members' own records, and the series may have further members that aren't given here. A pair of members is compared in the methods that have both. The methods disagree on it if two put it in opposite orders, each by more than any stated margin, and it's otherwise too close to tell if one is within that margin. Signs are counted likewise. A percentage is null where the mean size is within the margin. Agreement between methods doesn't show that they're right.", "quantities": [{"quantity": "the barrier from the lowest earlier minimum on the surface to the saddle, in eV", "methods_and_checks": ["Plane-wave PAW DFT on slabs in the DFT code, with no zero-point terms. A learned potential proposed the structures, r²SCAN+rVV10 converged them, and any other method is a single point on those. This sort of step missed our check against measurements. Against 4 measured apparent activation energies, of silanes with silica's OH and of water with Al–CH₃, with zero-point terms added, r²SCAN+rVV10 was off by 0.27 eV on average (31% of their mean size), and too low in 2. On the same structures the error was 0.26 eV (30%) in HSE06-D3(BJ), 0.28 eV (33%) in rev-vdW-DF2, 0.48 eV (56%) in RPBE. Of 5 differences over 0.3 eV between those cases, r²SCAN+rVV10 had the right sign in 3, and was off by 0.45 eV (55%) on average. One reference was measured in supercritical CO₂, and one is our slope through two measured rates. No barrier of a metal precursor, or on a nitride, was checked. As a rough test of energies, one molecule's ligand exchanges in r²SCAN+rVV10 released this share of a whole cycle's measured heat, which includes the film's condensation: 72% for Al₂O₃. RPBE has no dispersion term, so can put a state that dispersion binds, as it does a large adsorbed molecule, far too high. The methods' agreement is therefore also counted without it."], "members": [{"member": "Mo", "note": "Its own record lists a doubt. Its step draws two distant sites together, and its energies may be far lower at a closer pair. Its first exchange was kept to paired silanols, and so may be at another site than that exchange's own record has. It lies at whichever site of one amorphous patch its own search chose, so a difference from another member can be that of their sites.", "r²SCAN+rVV10": 0.61, "HSE06-D3(BJ)": 0.6, "rev-vdW-DF2": 0.53, "RPBE": 0.58, "ωB97M-V": 0.6}, {"member": "W", "note": "Its own record lists a doubt. Its step draws two distant sites together, and its energies may be far lower at a closer pair. Its first exchange was kept to paired silanols, and so may be at another site than that exchange's own record has. It lies at whichever site of one amorphous patch its own search chose, so a difference from another member can be that of their sites.", "r²SCAN+rVV10": 0.7, "HSE06-D3(BJ)": 0.7, "rev-vdW-DF2": 0.61, "RPBE": 0.67, "ωB97M-V": 0.72}], "agreement": {"margin": 0.03, "all methods but RPBE": {"on_each_member's_sign": {"agree": 2, "disagree": 0}, "on_each_pair's_order": {"agree": 1, "disagree": 0}}, "all methods": {"on_each_member's_sign": {"agree": 2, "disagree": 0}, "on_each_pair's_order": {"agree": 1, "disagree": 0}}, "HSE06-D3(BJ) against r²SCAN+rVV10": {"on_each_member's_sign": {"agree": 2, "disagree": 0}, "on_each_pair's_order": {"agree": 1, "disagree": 0}, "mean_difference": -0.005, "mean_absolute_difference_as_percent_of_the_mean_size": 0.8, "mean_absolute_difference_in_changes_between_members_as_percent_of_their_mean_size": 11.1}, "rev-vdW-DF2 against r²SCAN+rVV10": {"on_each_member's_sign": {"agree": 2, "disagree": 0}, "on_each_pair's_order": {"agree": 1, "disagree": 0}, "mean_difference": -0.085, "mean_absolute_difference_as_percent_of_the_mean_size": 13.0, "mean_absolute_difference_in_changes_between_members_as_percent_of_their_mean_size": 11.1}, "ωB97M-V against r²SCAN+rVV10": {"on_each_member's_sign": {"agree": 2, "disagree": 0}, "on_each_pair's_order": {"agree": 1, "disagree": 0}, "mean_difference": 0.005, "mean_absolute_difference_as_percent_of_the_mean_size": 2.3, "mean_absolute_difference_in_changes_between_members_as_percent_of_their_mean_size": 33.3}, "RPBE against r²SCAN+rVV10": {"on_each_member's_sign": {"agree": 2, "disagree": 0}, "on_each_pair's_order": {"agree": 1, "disagree": 0}, "mean_difference": -0.03, "mean_absolute_difference_as_percent_of_the_mean_size": 4.6, "mean_absolute_difference_in_changes_between_members_as_percent_of_their_mean_size": 0.0}}}, {"quantity": "the largest rise on the whole way from the reactants to the products, any desorption included, in eV", "methods_and_checks": ["Plane-wave PAW DFT on slabs in the DFT code, with no zero-point terms. A learned potential proposed the structures, r²SCAN+rVV10 converged them, and any other method is a single point on those. This sort of step missed our check against measurements. Against 4 measured apparent activation energies, of silanes with silica's OH and of water with Al–CH₃, with zero-point terms added, r²SCAN+rVV10 was off by 0.27 eV on average (31% of their mean size), and too low in 2. On the same structures the error was 0.26 eV (30%) in HSE06-D3(BJ), 0.28 eV (33%) in rev-vdW-DF2, 0.48 eV (56%) in RPBE. Of 5 differences over 0.3 eV between those cases, r²SCAN+rVV10 had the right sign in 3, and was off by 0.45 eV (55%) on average. One reference was measured in supercritical CO₂, and one is our slope through two measured rates. No barrier of a metal precursor, or on a nitride, was checked. As a rough test of energies, one molecule's ligand exchanges in r²SCAN+rVV10 released this share of a whole cycle's measured heat, which includes the film's condensation: 72% for Al₂O₃. RPBE has no dispersion term, so can put a state that dispersion binds, as it does a large adsorbed molecule, far too high. The methods' agreement is therefore also counted without it."], "members": [{"member": "Mo", "note": "Its own record lists a doubt. Its step draws two distant sites together, and its energies may be far lower at a closer pair. Its first exchange was kept to paired silanols, and so may be at another site than that exchange's own record has. It lies at whichever site of one amorphous patch its own search chose, so a difference from another member can be that of their sites.", "r²SCAN+rVV10": 0.73, "HSE06-D3(BJ)": 0.71, "rev-vdW-DF2": 0.7, "RPBE": 0.58, "ωB97M-V": 0.77}, {"member": "W", "note": "Its own record lists a doubt. Its step draws two distant sites together, and its energies may be far lower at a closer pair. Its first exchange was kept to paired silanols, and so may be at another site than that exchange's own record has. It lies at whichever site of one amorphous patch its own search chose, so a difference from another member can be that of their sites.", "r²SCAN+rVV10": 0.77, "HSE06-D3(BJ)": 0.75, "rev-vdW-DF2": 0.72, "RPBE": 0.67, "ωB97M-V": 0.84}], "agreement": {"margin": 0.03, "all methods but RPBE": {"on_each_member's_sign": {"agree": 2, "disagree": 0}, "on_each_pair's_order": {"agree": 0, "disagree": 0, "too_close_to_tell": 1}}, "all methods": {"on_each_member's_sign": {"agree": 2, "disagree": 0}, "on_each_pair's_order": {"agree": 0, "disagree": 0, "too_close_to_tell": 1}}, "HSE06-D3(BJ) against r²SCAN+rVV10": {"on_each_member's_sign": {"agree": 2, "disagree": 0}, "on_each_pair's_order": {"agree": 1, "disagree": 0}, "mean_difference": -0.02, "mean_absolute_difference_as_percent_of_the_mean_size": 2.7, "mean_absolute_difference_in_changes_between_members_as_percent_of_their_mean_size": 0.0}, "rev-vdW-DF2 against r²SCAN+rVV10": {"on_each_member's_sign": {"agree": 2, "disagree": 0}, "on_each_pair's_order": {"agree": 0, "disagree": 0, "too_close_to_tell": 1}, "mean_difference": -0.04, "mean_absolute_difference_as_percent_of_the_mean_size": 5.3, "mean_absolute_difference_in_changes_between_members_as_percent_of_their_mean_size": 50.0}, "ωB97M-V against r²SCAN+rVV10": {"on_each_member's_sign": {"agree": 2, "disagree": 0}, "on_each_pair's_order": {"agree": 1, "disagree": 0}, "mean_difference": 0.055, "mean_absolute_difference_as_percent_of_the_mean_size": 7.3, "mean_absolute_difference_in_changes_between_members_as_percent_of_their_mean_size": 75.0}, "RPBE against r²SCAN+rVV10": {"on_each_member's_sign": {"agree": 2, "disagree": 0}, "on_each_pair's_order": {"agree": 1, "disagree": 0}, "mean_difference": -0.125, "mean_absolute_difference_as_percent_of_the_mean_size": 16.7, "mean_absolute_difference_in_changes_between_members_as_percent_of_their_mean_size": 125.0}}}, {"quantity": "the reaction energy, in eV", "methods_and_checks": ["Plane-wave PAW DFT on slabs in the DFT code, with no zero-point terms. A learned potential proposed the structures, r²SCAN+rVV10 converged them, and any other method is a single point on those. This sort of step missed our check against measurements. Against 4 measured apparent activation energies, of silanes with silica's OH and of water with Al–CH₃, with zero-point terms added, r²SCAN+rVV10 was off by 0.27 eV on average (31% of their mean size), and too low in 2. On the same structures the error was 0.26 eV (30%) in HSE06-D3(BJ), 0.28 eV (33%) in rev-vdW-DF2, 0.48 eV (56%) in RPBE. Of 5 differences over 0.3 eV between those cases, r²SCAN+rVV10 had the right sign in 3, and was off by 0.45 eV (55%) on average. One reference was measured in supercritical CO₂, and one is our slope through two measured rates. No barrier of a metal precursor, or on a nitride, was checked. As a rough test of energies, one molecule's ligand exchanges in r²SCAN+rVV10 released this share of a whole cycle's measured heat, which includes the film's condensation: 72% for Al₂O₃. RPBE has no dispersion term, so can put a state that dispersion binds, as it does a large adsorbed molecule, far too high. The methods' agreement is therefore also counted without it."], "members": [{"member": "Mo", "note": "Its own record lists a doubt. Its step draws two distant sites together, and its energies may be far lower at a closer pair. Its first exchange was kept to paired silanols, and so may be at another site than that exchange's own record has. It lies at whichever site of one amorphous patch its own search chose, so a difference from another member can be that of their sites.", "r²SCAN+rVV10": 0.73, "HSE06-D3(BJ)": 0.71, "rev-vdW-DF2": 0.7, "RPBE": 0.23, "ωB97M-V": 0.66}, {"member": "W", "note": "Its own record lists a doubt. Its step draws two distant sites together, and its energies may be far lower at a closer pair. Its first exchange was kept to paired silanols, and so may be at another site than that exchange's own record has. It lies at whichever site of one amorphous patch its own search chose, so a difference from another member can be that of their sites.", "r²SCAN+rVV10": 0.76, "HSE06-D3(BJ)": 0.75, "rev-vdW-DF2": 0.72, "RPBE": 0.25, "ωB97M-V": 0.72}], "agreement": {"margin": 0.03, "all methods but RPBE": {"on_each_member's_sign": {"agree": 2, "disagree": 0}, "on_each_pair's_order": {"agree": 0, "disagree": 0, "too_close_to_tell": 1}}, "all methods": {"on_each_member's_sign": {"agree": 2, "disagree": 0}, "on_each_pair's_order": {"agree": 0, "disagree": 0, "too_close_to_tell": 1}}, "HSE06-D3(BJ) against r²SCAN+rVV10": {"on_each_member's_sign": {"agree": 2, "disagree": 0}, "on_each_pair's_order": {"agree": 0, "disagree": 0, "too_close_to_tell": 1}, "mean_difference": -0.015, "mean_absolute_difference_as_percent_of_the_mean_size": 2.0, "mean_absolute_difference_in_changes_between_members_as_percent_of_their_mean_size": 33.3}, "rev-vdW-DF2 against r²SCAN+rVV10": {"on_each_member's_sign": {"agree": 2, "disagree": 0}, "on_each_pair's_order": {"agree": 0, "disagree": 0, "too_close_to_tell": 1}, "mean_difference": -0.035, "mean_absolute_difference_as_percent_of_the_mean_size": 4.7, "mean_absolute_difference_in_changes_between_members_as_percent_of_their_mean_size": 33.3}, "ωB97M-V against r²SCAN+rVV10": {"on_each_member's_sign": {"agree": 2, "disagree": 0}, "on_each_pair's_order": {"agree": 0, "disagree": 0, "too_close_to_tell": 1}, "mean_difference": -0.055, "mean_absolute_difference_as_percent_of_the_mean_size": 7.4, "mean_absolute_difference_in_changes_between_members_as_percent_of_their_mean_size": 100.0}, "RPBE against r²SCAN+rVV10": {"on_each_member's_sign": {"agree": 2, "disagree": 0}, "on_each_pair's_order": {"agree": 0, "disagree": 0, "too_close_to_tell": 1}, "mean_difference": -0.505, "mean_absolute_difference_as_percent_of_the_mean_size": 67.8, "mean_absolute_difference_in_changes_between_members_as_percent_of_their_mean_size": 33.3}}}]}